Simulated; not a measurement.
{"formula": "Y2TiPt3Ge4", "space_group": "P-4m2", "property": "relaxed structure and formation energy", "method": {"name": "r²SCAN", "program": "dft", "known_error": "On alloys and other crystals with few anions or none in our tests, it missed measured formation enthalpies by 0.05 eV per atom and volumes by 1.5% on average. Its competing phases and elements may have used any of our builds. Put on one zero, their energies agreed within 0.13 meV per atom in nine of ten, but about one magnetic run in fifty ended in another state."}, "notes": ["A learned potential took the relaxation's first steps, and DFT finished it. No distortion of lower symmetry was looked for, except any that an order of spins or orbitals brings, so the crystal may be unstable against one.", "The values with spin–orbit coupling rest on a further run, with no atom moved. All the others leave it out.", "The hull is built from a list of measured and predicted phases of these elements, in the same method. Most of those were relaxed by a learned potential and then loosely by DFT, which in a few left the potential's cell as it was.", "In our tests the cohesive energies of 22 transition metals missed by 0.4 eV per atom on average, and a compound carries its elements' errors in proportion.", "The states at the Fermi level are averaged over about 0.1 eV.", "A label such as Pt1 counts that element's sites, in the structure's order.", "The formation energy is relative to hcp Y (ferromagnetic in r²SCAN, unlike the real metal; the moments lower that metal by about 40 meV per Y atom), ω-Ti (lower in r²SCAN than its usual form), fcc Pt and diamond Ge.", "Our list of phases has no other structure of this formula, so none was compared."], "values": {"formation_energy_eV_per_atom": -0.936, "energy_above_hull_meV_per_atom": 102, "cohesive_energy_eV_per_atom": 5.48, "band_gap_eV": 0.0, "states_at_fermi_level_per_eV_per_atom": 0.36, "unenhanced_sommerfeld_coefficient_mJ_per_K2_per_mol_of_atoms": 0.84, "density_g_per_cm3": 9.84, "volume_Å3_per_atom": 18.58, "magnetic_order": "none", "formation_energy_with_spin_orbit_eV_per_atom": -0.928, "band_gap_with_spin_orbit_eV": 0.0, "states_at_fermi_level_with_spin_orbit_per_eV_per_atom": 0.38, "dimensions_of_bonding": 3, "is_polar": false, "nearest_neighbours_Å": {"Pt–Ge": 2.46, "Ti–Ge": 2.58, "Y–Ge": 3.16}, "neighbours": {"Y": "8 Ge (4 at 3.16 and 4 at 3.40 Å), 6 Pt (4 at 3.17 and 2 at 3.45 Å) and 2 Ti at 3.45 Å", "Ti": "4 Ge at 2.58 Å, 4 Pt at 2.92 Å and 4 Y at 3.45 Å", "Pt1": "4 Ge at 2.58 Å, 4 Ti at 2.92 Å and 4 Y at 3.45 Å", "Pt2": "5 Ge (1 at 2.46 and 4 at 2.52 Å) and 4 Y at 3.17 Å", "Ge1 and Ge2": "4 Pt at 2.52 Å, 4 Ge at 2.92 Å and 4 Y at 3.40 Å [distorted cuboctahedron]", "Ge3": "3 Pt (1 at 2.46 and 2 at 2.58 Å), 2 Ti at 2.58 Å and 4 Y at 3.16 Å"}, "lowest_mixture_of_other_formulas": [{"formula": "YPtGe2", "space_group": "Immm", "share_of_atoms": 0.4, "formation_energy_eV_per_atom": -0.937, "structure_is_from": "the Materials Project"}, {"formula": "TiPtGe", "space_group": "F-43m", "share_of_atoms": 0.3, "formation_energy_eV_per_atom": -0.974, "structure_is_from": "the Materials Project"}, {"formula": "YPtGe", "space_group": "Pmmn", "share_of_atoms": 0.3, "formation_energy_eV_per_atom": -1.237, "structure_is_by_analogy": true}], "energy_above_that_mixture_meV_per_atom": 102}, "structure": {"cell": {"a": 4.123, "c": 10.929}, "sites": [["Y", "2g", 0, 0.5, 0.2528], ["Ti", "1a", 0, 0, 0], ["Pt", "1b", 0.5, 0.5, 0], ["Pt", "2g", 0, 0.5, 0.6323], ["Ge", "1c", 0.5, 0.5, 0.5], ["Ge", "1d", 0, 0, 0.5], ["Ge", "2g", 0, 0.5, 0.8576]], "relaxed_in": "r²SCAN", "before_relaxation": {"source": "a calculated one from the Alexandria database", "space_group": "P-4m2", "cell": {"a": 4.138, "c": 11.08}, "sites": [["Y", "2g", 0, 0.5, 0.25], ["Ti", "1a", 0, 0, 0], ["Pt", "1b", 0.5, 0.5, 0], ["Pt", "2g", 0, 0.5, 0.635], ["Ge", "1c", 0.5, 0.5, 0.5], ["Ge", "1d", 0, 0, 0.5], ["Ge", "2g", 0, 0.5, 0.8585]]}}, "notes_on_the_results": {"notes": ["No lower state came from starting with parallel or opposed spins."]}, "run_times": {"relaxation_and_ground_state": ["The learned potential PET-MAD, first guess at the structure, which DFT may not use (10 atoms): 7 s on 4 vCPUs (AMD EPYC).", "r²SCAN single point, 8 runs (10 atoms): from 12 s (196 k-points, light settings) to 25 s (486 k-points) on 4 vCPUs (AMD EPYC), summing to 2.4 min.", "r²SCAN single point, 3 runs (20 atoms, spin-polarised, light settings): from 18 s (100 k-points) to 84 s (128 k-points) on 16 vCPUs, summing to 2.0 min.", "r²SCAN relaxation (10 atoms, 196 k-points, 5 steps): 22 s on 4 vCPUs (AMD EPYC).", "r²SCAN single point with band energies (10 atoms, 256 k-points, bands at 126 k-points): 11 s on 16 vCPUs (AMD EPYC).", "r²SCAN single point with density of states (10 atoms, 147 k-points, 1,176-point k-mesh for the density of states): 31 s on 4 vCPUs (AMD EPYC).", "r²SCAN+SOC single point with density of states (10 atoms, 147 k-points, 1,176-point k-mesh for the density of states): 36 s on 16 vCPUs (AMD EPYC).", "Together these used 58 vCPU-minutes."]}}